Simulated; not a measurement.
{"formula": "Nb2Co3Ge", "space_group": "P6_3/mmc", "property": "orbital make-up of the electronic states", "method": {"name": "r²SCAN, with Löwdin's projections of the states", "program": "our DFT code", "known_error": "In our tests on 61 crystals, our DFT code and VASP agreed within 0.05 eV on a centre and 1 point on a share nine times in ten, but another choice of orbitals often changes a share by 10 to 60% of itself, and typically moves a centre by 0.1 eV, or by 0.3 for an early metal's d and 0.7 for a metal's p."}, "notes": ["Our DFT code projects the states on free atoms' orbitals, made orthogonal by Löwdin's method, and our own script averages over energy, so counts and shares are approximate.", "A shell's centre is the mean energy of the middle 80% of its filled states, over all its element's atoms, and its marks are the means around their 10% and 90% points. Its count includes its share of the bonds, so a formally empty shell has one too.", "Energies are from the Fermi level, and states are counted down to −12 eV, or −17 for Nb 4d, Ge 4s and Ge 4p. A shell may have gaps between its marks, so its centre is a mean and needn't be a level. Weight in a distant band can pull a mark far out, and the centre too.", "Densities of states are of both spins, and are converged to about 5%, except beside narrow peaks and in dips. Those at the Fermi level are averaged over about 0.1 eV, so beside a steep edge they take in its tail.", "The rest of the states lies in shells that aren't named, such as most elements' outer s, or in no orbital, as between the atoms. Most metals' empty p shells aren't projected on, so their neighbours' counts and shares take in part of that weight.", "The remaining notes are on the crystal's structure and ground state.", "r²SCAN puts the magnetic metals Cr, Fe and Co too low in energy beside many of their compounds, so one that has been made can seem unstable, most of all where that element is among its competing phases.", "r²SCAN can give a metal moments that are too large, or that the real one lacks, and can choose the wrong order."], "structure": {"cell": {"a": 4.839, "c": 8.08}, "sites": [["Nb", "4f", "1/3", "2/3", 0.0694], ["Co", "6h", 0.8268, 0.6536, 0.25], ["Ge", "2a", 0, 0, 0]], "relaxed_in": "r²SCAN", "starting_structure": "a calculated one from the Materials Project"}, "values": {"filled_shells": {"Nb 4d": {"electrons_per_atom": 4.4, "centre_eV": -2.3, "lower_mark_eV": -5.3, "upper_mark_eV": -0.5}, "Co 3d": {"electrons_per_atom": 7.7, "centre_eV": -2.97, "lower_mark_eV": -4.8, "upper_mark_eV": -1.0}, "Ge 4s": {"electrons_per_atom": 1.3, "centre_eV": -10.02, "lower_mark_eV": -11.0, "upper_mark_eV": -4.4}, "Ge 4p": {"electrons_per_atom": 3.2, "centre_eV": -4.24, "lower_mark_eV": -6.6, "upper_mark_eV": -1.3}}, "states_at_the_fermi_level_per_eV_per_atom": 0.63, "mean_states_per_eV_per_atom_in_ranges_from_the_fermi_level": {"−1.5 to 0 eV": 0.86, "−0.3 to 0 eV": 0.63, "0 to 0.3 eV": 0.74, "0 to 1.5 eV": 0.93}, "shares_at_the_fermi_level_percent": {"Co 3d": 48, "Nb 4d": 39, "Ge 4p": 4, "the rest": 9}, "states_at_the_fermi_level_per_eV_per_atom_of_its_element": {"Nb 4d": 0.73, "Co 3d": 0.61, "Ge 4s": 0.009, "Ge 4p": 0.13}}, "ground_state": {"method": "r²SCAN", "program": "our DFT code", "energy_above_hull_meV_per_atom": 53, "magnetic_order": "ferromagnetic"}, "notes_on_the_results": {"notes": ["Within 1.5 eV of the Fermi level the density of states, per eV and atom and averaged over about 0.1 eV, is highest (1.29) at +0.75 eV. It stays above half of that from +0.08 to +1.48 eV. Within 1.5 eV of the Fermi level it is lowest (0.57) at the upper end of that range."]}, "run_times": {"this_property": ["Our DFT code, r²SCAN single point with density of states (12 atoms, 405 k-points, 2,048-point k-mesh for the density of states, spin-polarised): 45 s on 16 vCPUs (AMD EPYC)."]}}